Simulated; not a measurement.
{"formula": "La6RhBr10", "space_group": "P-1", "property": "relaxed structure and formation energy", "method": {"name": "r²SCAN+rVV10", "program": "dft", "known_error": "On compounds with a large volume per atom in our tests, it missed measured formation enthalpies by 0.06 eV per atom and volumes by 1.7% on average. Its competing phases and elements may have used any of our builds. Put on one zero, their energies agreed within 0.13 meV per atom in nine of ten, but about one magnetic run in fifty ended in another state."}, "notes": ["A learned potential took the relaxation's first steps, and DFT finished it. No distortion of lower symmetry was looked for, except any that an order of spins or orbitals brings, so the crystal may be unstable against one.", "In our tests the cohesive energies of 22 transition metals missed by 0.4 eV per atom on average, and a compound carries its elements' errors in proportion.", "A label such as La1 counts that element's sites, in the structure's order.", "The formation energy is relative to double hcp La, fcc Rh and solid Br₂.", "Our list of phases has no other structure of this formula, so none was compared.", "Its gap is called direct or indirect in the zone of the magnetic cell, which is twice as large as the crystal's primitive cell and folds its bands.", "r²SCAN+rVV10 can choose the wrong magnetic order, or give one to a crystal that really has none."], "caution": "Some of these results are doubtful; see the notes after them.", "structure": {"cell": {"a": 7.725, "b": 9.482, "c": 9.574, "alpha": 111.07, "beta": 97.4, "gamma": 108.16}, "sites": [["La", "2i", 0.0157, 0.6951, 0.8957], ["La", "2i", 0.1354, 0.0498, 0.7473], ["La", "2i", 0.3871, 0.1595, 0.203], ["Rh", "1a", 0, 0, 0], ["Br", "2i", 0.098, 0.3748, 0.8323], ["Br", "2i", 0.1806, 0.7237, 0.6275], ["Br", "2i", 0.2646, 0.0673, 0.4546], ["Br", "2i", 0.3904, 0.4907, 0.2864], ["Br", "2i", 0.442, 0.8241, 0.0767]], "relaxed_in": "r²SCAN+rVV10", "before_relaxation": {"source": "a guess, made by putting other elements into another crystal's structure, and relaxing or resizing it with learned potentials", "space_group": "P-1", "cell": {"a": 7.745, "b": 9.575, "c": 9.658, "alpha": 108.86, "beta": 97.03, "gamma": 106.06}, "sites": [["La", "2i", 0.0311, 0.7046, 0.905], ["La", "2i", 0.135, 0.0548, 0.7516], ["La", "2i", 0.3825, 0.148, 0.1966], ["Rh", "1a", 0, 0, 0], ["Br", "2i", 0.0855, 0.3733, 0.829], ["Br", "2i", 0.1988, 0.7385, 0.6408], ["Br", "2i", 0.2508, 0.0812, 0.4578], ["Br", "2i", 0.3594, 0.4658, 0.2773], ["Br", "2i", 0.4509, 0.8239, 0.0782]]}}, "values": {"formation_energy_eV_per_atom": -1.917, "energy_above_hull_meV_per_atom": 38, "cohesive_energy_eV_per_atom": 4.62, "band_gap_eV": 0.24, "gap_is_direct": false, "least_direct_gap_eV": 0.32, "density_g_per_cm3": 4.82, "volume_Å3_per_atom": 35.2, "magnetic_order": "antiferromagnetic", "kind_of_order_is_decided_in_this_method": true, "net_moment_μB_per_formula_unit": 0.0, "dimensions_of_bonding": 3, "is_polar": false, "nearest_neighbours_Å": {"La–Rh": 2.75, "La–Br": 2.94}, "neighbours": {"La1": "1 Rh at 2.75 Å, 5 Br at 2.99 to 3.16 Å and 4 La at 3.91 to 4.11 Å", "La2": "1 Rh at 2.89 Å and 5 Br at 3.01 to 3.14 Å", "La3": "1 Rh at 2.93 Å, 5 Br at 2.94 to 3.17 Å and 1 La at 3.91 Å", "Rh": "6 La (2 at 2.75, 2 at 2.89 and 2 at 2.93 Å) [octahedron]", "Br1 and Br2": "3 La at 3.01 to 3.17 Å", "Br3": "3 La (1 at 3.01, 1 at 3.05 and 1 at 3.14 Å)", "Br4": "2 La at 2.94 and 2.99 Å (83° apart)", "Br5": "4 La at 3.10 to 3.17 Å"}, "lowest_mixture_of_other_formulas": [{"formula": "La2Br5", "space_group": "P2_1/m", "share_of_atoms": 0.549, "formation_energy_eV_per_atom": -2.213, "structure_is_from": "the Materials Project"}, {"formula": "La3RhBr3", "space_group": "I4_132", "share_of_atoms": 0.412, "formation_energy_eV_per_atom": -1.644, "structure_is_by_analogy": true}, {"formula": "LaBr", "space_group": "P6_3/mmc", "share_of_atoms": 0.039, "formation_energy_eV_per_atom": -1.605, "structure_is_by_analogy": true}], "energy_above_that_mixture_meV_per_atom": 38}, "notes_on_the_results": {"notes": ["The hull is built from a list of measured and predicted phases of these elements, in the same method. Most of those were relaxed by a learned potential and then loosely by DFT, which in a few left the potential's cell as it was. Unlike the crystal, the competing phases and elements weren't searched for opposed orders of spins that no one atom holds, which could lower some of them.", "Through its 5 Br, La1 shares edges with 2 La, and corners with 6 La (La–Br–La 81 to 179°). Through its 5 Br, La2 shares edges with 2 La, and corners with 7 La (La–Br–La 81 to 179°). Through its 5 Br, La3 shares edges with 3 La, and corners with 5 La (La–Br–La 82 to 167°). That count leaves out Rh.", "Each spin is spread over several atoms or lies between them. The spin density's absolute value adds up to 1.34 μB per formula unit, and the moments within atomic spheres, without their signs, to 0.40. The state that counts as parallel spins has a net moment of 1.00 μB per formula unit, though part of that state's own spin density is opposed, so that its absolute value adds up to 1.35.", "In r²SCAN+rVV10, a gap as narrow as this crystal's is often half the real one, or less.", "Another opposed order of its spins, which wasn't relaxed, may lie as low, and would have somewhat different moments and bands."]}, "run_times": {"relaxation_and_ground_state": ["The learned potential PET-MAD, first guess at the structure, which DFT may not use (17 atoms): 11 s on 4 vCPUs (AMD EPYC).", "r²SCAN+rVV10 single point, 14 runs: from 12 s (17 atoms, 18 k-points, spin-polarised) to 1.9 min (17 atoms, 96 k-points, spin-polarised) on 16 vCPUs, summing to 9.2 min.", "r²SCAN+rVV10 relaxation, 6 runs (17 atoms): from 50 s (36 k-points, 8 steps) to 3.0 min (180 k-points, 6 steps) on 16 vCPUs (Intel Xeon), summing to 11 min.", "r²SCAN+rVV10 single point, 27 runs (spin-polarised, light settings): from 21 s (17 atoms, 12 k-points) to 4.3 min (34 atoms, 6 k-points) on 4 vCPUs (Intel Xeon), summing to 34 min.", "r²SCAN+rVV10 single point, 8 runs (34 atoms, spin-polarised): from 84 s (40 k-points) to 9.2 min (105 k-points) on 16 vCPUs (Intel Xeon), summing to 33 min.", "r²SCAN+rVV10 relaxation (34 atoms, 48 k-points, spin-polarised, 4 steps): 2.3 min on 16 vCPUs (Intel Xeon).", "r²SCAN+rVV10 single point with band energies, 3 runs (34 atoms, 48 k-points, spin-polarised): from 2.5 min (bands at 45 k-points) to 4.0 min (bands at 84 k-points) on 16 vCPUs (Intel Xeon), summing to 9.1 min.", "Together these used 20 vCPU-hours."]}}